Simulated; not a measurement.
{"formula": "Ba3Pt4Bi4", "space_group": "P-1", "property": "orbital make-up of the electronic states", "method": {"name": "r²SCAN+rVV10, with Löwdin's projections of the states", "program": "our DFT code", "known_error": "In our tests on 61 crystals, our DFT code and VASP agreed within 0.05 eV on a centre and 1 point on a share nine times in ten, but another choice of orbitals often changes a share by 10 to 60% of itself, and typically moves a centre by 0.1 eV, or by 0.3 for an early metal's d and 0.7 for a metal's p."}, "notes": ["Our DFT code projects the states on free atoms' orbitals, made orthogonal by Löwdin's method, and our own script averages over energy, so counts and shares are approximate.", "A shell's centre is the mean energy of the middle 80% of its filled states, over all its element's atoms, and its marks are the means around their 10% and 90% points. Its count includes its share of the bonds, so a formally empty shell has one too.", "Energies are from the Fermi level, and states are counted down to −12 eV, or −17 for Ba 5p, Bi 6s and Bi 6p. A shell may have gaps between its marks, so its centre is a mean and needn't be a level. Weight in a distant band can pull a mark far out, and the centre too.", "Densities of states are of both spins, and are converged to about 5%, except beside narrow peaks and in dips. Those at the Fermi level are averaged over about 0.1 eV, so beside a steep edge they take in its tail.", "The rest of the states lies in shells that aren't named, such as most elements' outer s, or in no orbital, as between the atoms. Most metals' empty p shells aren't projected on, so their neighbours' counts and shares take in part of that weight.", "The empty d shell of Ba is projected on for the shares, and not for the counts.", "The d shell of Ba is wide enough to take in part of the neighbours' states, so its weight at the Fermi level can be too high.", "These states are calculated without spin–orbit coupling, which would split Ba 5p, Bi 6p and Pt 5d."], "values": {"filled_shells": {"Ba 5p": {"electrons_per_atom": 6.0, "centre_eV": -13.66, "lower_mark_eV": -13.9, "upper_mark_eV": -13.0}, "Pt 5d": {"electrons_per_atom": 9.3, "centre_eV": -2.87, "lower_mark_eV": -4.4, "upper_mark_eV": -1.5}, "Bi 6s": {"electrons_per_atom": 1.8, "centre_eV": -11.2, "lower_mark_eV": -12.4, "upper_mark_eV": -6.3}, "Bi 6p": {"electrons_per_atom": 3.7, "centre_eV": -2.98, "lower_mark_eV": -5.6, "upper_mark_eV": -0.5}}, "states_at_the_fermi_level_per_eV_per_atom": 0.51, "mean_states_per_eV_per_atom_in_ranges_from_the_fermi_level": {"−1.5 to 0 eV": 0.59, "−0.3 to 0 eV": 0.53, "0 to 0.3 eV": 0.42, "0 to 1.5 eV": 0.4}, "shares_at_the_fermi_level_percent": {"Bi 6p": 40, "Pt 5d": 27, "Ba 5d": 20, "Bi 6s": 3, "the rest": 9}, "states_at_the_fermi_level_per_eV_per_atom_of_its_element": {"Ba 5d": 0.38, "Pt 5d": 0.38, "Bi 6s": 0.045, "Bi 6p": 0.57}}, "structure": {"cell": {"a": 4.827, "b": 4.876, "c": 13.803, "alpha": 82.89, "beta": 80.17, "gamma": 89.9}, "sites": [["Ba", "1a", 0, 0, 0], ["Ba", "2i", 0.1552, 0.6525, 0.697], ["Pt", "2i", 0.2437, 0.3248, 0.5068], ["Pt", "2i", 0.405, 0.9301, 0.2016], ["Bi", "2i", 0.2987, 0.8518, 0.4056], ["Bi", "2i", 0.431, 0.4628, 0.1143]], "relaxed_in": "r²SCAN+rVV10", "starting_structure": "a calculated one from the Alexandria database"}, "ground_state": {"method": "r²SCAN+rVV10", "program": "our DFT code", "energy_above_hull_meV_per_atom": 31, "magnetic_order": "none"}, "notes_on_the_results": {"notes": ["Within 1.5 eV of the Fermi level the density of states, per eV and atom and averaged over about 0.1 eV, is highest (0.77) at the lower end of that range. Within 1.5 eV of the Fermi level it is lowest (0.31) at +0.90 eV."]}, "run_times": {"this_property": ["Our DFT code, r²SCAN+rVV10 single point with density of states, 2 runs (11 atoms, 192 k-points, 980-point k-mesh for the density of states): 65 to 92 s each on 16 vCPUs (AMD EPYC).", "Of these, the runs added for the analysis of the shells (methods run: r²SCAN+rVV10) used 17 vCPU-minutes.", "Of these, the runs added for the analysis of the Fermi level (methods run: r²SCAN+rVV10) used 25 vCPU-minutes.", "A calculation may also rest on runs that weren't added for it."]}}